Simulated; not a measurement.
{"formula": "Pb2Hg4O(NO3)6", "space_group": "Fd-3m", "property": "electric field gradients and quadrupole couplings", "method": {"name": "r²SCAN", "program": "dft", "known_error": "These runs use's own PAW data, which differ from the ground state's."}, "notes": ["The gradients are for atoms at rest. Vzz is the tensor's principal value of largest size. A coupling is the size of eQVzz/h, for the isotope's tabulated quadrupole moment Q (Stone, IAEA, INDC(NDS)-0833, 2021). A site's number counts its element's sites in the structure's order.", "Spin–orbit coupling is left out, which can move the gradients at and beside Pb and Hg. In our tests it moved some heavy elements' by next to nothing, and Bi's in Bi₂Se₃ by over half.", "We haven't compared a gradient at Pb and Hg with measurement, so the known error doesn't cover it.", "The remaining notes are on the crystal's structure and ground state.", "The gap in r²SCAN is typically 20 to 30% too narrow, by our tests."], "structure": {"origin_choice": 2, "cell": {"a": 15.53}, "sites": [["Pb", "16c", 0, 0, 0], ["Hg", "32e", 0.4539, 0.4539, 0.4539], ["N", "48f", 0.3622, 0.125, 0.125], ["O", "8b", 0.375, 0.375, 0.375], ["O", "48f", 0.2811, 0.125, 0.125], ["O", "96g", 0.0755, 0.0755, 0.8477]], "relaxed_in": "r²SCAN", "starting_structure": "a calculated one from the Materials Project"}, "values": {"sites": {"Pb": {"Vzz_1e21_V_per_m2": 0.159, "asymmetry": 0.0}, "Hg": {"Vzz_1e21_V_per_m2": -57.7, "asymmetry": 0.0, "Vzz_axis": "along ⟨111⟩ (towards a neighbouring O)", "isotope": "201Hg", "quadrupole_coupling_size_MHz": 540, "highest_NQR_line_MHz": 270}, "N": {"Vzz_1e21_V_per_m2": -0.32, "asymmetry": 0.79, "isotope": "14N", "quadrupole_coupling_size_MHz": 0.158, "highest_NQR_line_MHz": 0.149}, "O1": {"Vzz_1e21_V_per_m2": 0.0}, "O2": {"Vzz_1e21_V_per_m2": 20.7, "asymmetry": 0.63, "isotope": "17O", "quadrupole_coupling_size_MHz": 12.8, "highest_NQR_line_MHz": 3.61}, "O3": {"Vzz_1e21_V_per_m2": 20.6, "asymmetry": 0.77, "isotope": "17O", "quadrupole_coupling_size_MHz": 12.7, "highest_NQR_line_MHz": 3.5}}}, "ground_state": {"method": "r²SCAN", "program": "dft", "energy_above_hull_meV_per_atom": 0, "magnetic_order": "none"}, "notes_on_the_results": {"notes": ["Among the atoms of Hg, Vzz lies along 4 different directions."]}, "run_times": {"this_property": ["r²SCAN single point with electric field gradients (62 atoms, 4×4×4 k-mesh): 1.7 min on 4 vCPUs (Intel Xeon)."]}}